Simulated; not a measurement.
{"series": "A molecule breaks one of a surface atom's bonds (the etchant: HF; the proton's relay: a group of the surface; the atom's end groups: (OH); the atom's bonds to the solid: 3; the kind of bond: one to the solid)", "what_changes": "the surface and its site, and where an atom has unlike bonds the one that breaks", "about": "These values are gathered from the members' own records, and the series may have further members that aren't given here. A pair of members is compared in the methods that have both. The methods disagree on it if two put it in opposite orders, each by more than any stated margin, and it's otherwise too close to tell if one is within that margin. Signs are counted likewise. A percentage is null where the mean size is within the margin. Agreement between methods doesn't show that they're right.", "quantities": [{"quantity": "the barrier from the lowest earlier minimum on the surface to the saddle, in eV", "methods_and_checks": ["Plane-wave PAW DFT on slabs in the DFT code, with no zero-point terms. A learned potential proposed the structures, r²SCAN+rVV10 converged them, and any other method is a single point on those. Where 17 saddles from the same search were set against experiments, mostly for small molecules on silicon and metals, r²SCAN+rVV10's energy from the gas was off by 0.38 eV on average (70% of their mean size), and too low in 16. Against seven measured activation energies of eliminations from silanes, halodisilanes and germanes in the gas, r²SCAN+rVV10 with zero-point terms was off by 0.18 eV on average (8%), and missed our mark on the changes between like reactions (0.28 eV off, or about 100% of their mean size). On those molecules ωB97M-V (7%) and CCSD(T) (5%) met our marks. The highest step of one atom's removal didn't predict the measured activation energies of eight whole etches of Si and SiO₂, and missed our mark. Three of those, all by halogens or their atoms, had a stage for which no path to a stable product was found, and the other five were off by 0.8 eV on average (about 80%). RPBE has no dispersion term, so can put a state that dispersion binds, as it does a large adsorbed molecule, far too high. The methods' agreement is therefore also counted without it. A value “on a cluster” is a hybrid's on the slab, corrected to the named method on a cluster that is cut from it, and so isn't independent of that hybrid's."], "members": [{"member": "amorphous SiO₂ with 4.1 OH per nm²; site 1; (*O)₃Si(OH); bond to *O (a back bond)", "note": "Its own record lists a doubt.", "r²SCAN+rVV10": 0.98, "CCSD(T) on a cluster": 1.12, "HSE06-D3(BJ)": 1.16, "rev-vdW-DF2": 1.02, "RPBE": 1.22, "ωB97M-V": 1.02}, {"member": "amorphous SiO₂ with 4.1 OH per nm²; site 3; (*O)₃Si(OH); bond to *O (a back bond)", "note": "Only a later part of the step has a saddle."}, {"member": "α-cristobalite SiO₂(101) with 4.9 single silanols per nm²; site 1; (*O)₃Si(OH); bond to *O (a back bond)", "note": "Its own record lists a doubt.", "r²SCAN+rVV10": 2.06, "CCSD(T) on a cluster": 2.26, "HSE06-D3(BJ)": 2.2, "rev-vdW-DF2": 2.08, "RPBE": 2.45, "ωB97M-V": 2.17}], "agreement": {"margin": 0.03, "all methods but CCSD(T) on a cluster and RPBE": {"on_each_member's_sign": {"agree": 2, "disagree": 0}, "on_each_pair's_order": {"agree": 1, "disagree": 0}}, "all methods": {"on_each_member's_sign": {"agree": 2, "disagree": 0}, "on_each_pair's_order": {"agree": 1, "disagree": 0}}, "HSE06-D3(BJ) against r²SCAN+rVV10": {"on_each_member's_sign": {"agree": 2, "disagree": 0}, "on_each_pair's_order": {"agree": 1, "disagree": 0}, "mean_difference": 0.16, "mean_absolute_difference_as_percent_of_the_mean_size": 10.5, "mean_absolute_difference_in_changes_between_members_as_percent_of_their_mean_size": 3.7}, "rev-vdW-DF2 against r²SCAN+rVV10": {"on_each_member's_sign": {"agree": 2, "disagree": 0}, "on_each_pair's_order": {"agree": 1, "disagree": 0}, "mean_difference": 0.03, "mean_absolute_difference_as_percent_of_the_mean_size": 2.0, "mean_absolute_difference_in_changes_between_members_as_percent_of_their_mean_size": 1.9}, "ωB97M-V against r²SCAN+rVV10": {"on_each_member's_sign": {"agree": 2, "disagree": 0}, "on_each_pair's_order": {"agree": 1, "disagree": 0}, "mean_difference": 0.075, "mean_absolute_difference_as_percent_of_the_mean_size": 4.9, "mean_absolute_difference_in_changes_between_members_as_percent_of_their_mean_size": 6.5}, "CCSD(T) on a cluster against r²SCAN+rVV10": {"on_each_member's_sign": {"agree": 2, "disagree": 0}, "on_each_pair's_order": {"agree": 1, "disagree": 0}, "mean_difference": 0.17, "mean_absolute_difference_as_percent_of_the_mean_size": 11.2, "mean_absolute_difference_in_changes_between_members_as_percent_of_their_mean_size": 5.6}, "RPBE against r²SCAN+rVV10": {"on_each_member's_sign": {"agree": 2, "disagree": 0}, "on_each_pair's_order": {"agree": 1, "disagree": 0}, "mean_difference": 0.315, "mean_absolute_difference_as_percent_of_the_mean_size": 20.7, "mean_absolute_difference_in_changes_between_members_as_percent_of_their_mean_size": 13.9}}}, {"quantity": "the largest rise on the whole way from the reactants to the products, any desorption included, in eV", "methods_and_checks": ["Plane-wave PAW DFT on slabs in the DFT code, with no zero-point terms. A learned potential proposed the structures, r²SCAN+rVV10 converged them, and any other method is a single point on those. Where 17 saddles from the same search were set against experiments, mostly for small molecules on silicon and metals, r²SCAN+rVV10's energy from the gas was off by 0.38 eV on average (70% of their mean size), and too low in 16. Against seven measured activation energies of eliminations from silanes, halodisilanes and germanes in the gas, r²SCAN+rVV10 with zero-point terms was off by 0.18 eV on average (8%), and missed our mark on the changes between like reactions (0.28 eV off, or about 100% of their mean size). On those molecules ωB97M-V (7%) and CCSD(T) (5%) met our marks. The highest step of one atom's removal didn't predict the measured activation energies of eight whole etches of Si and SiO₂, and missed our mark. Three of those, all by halogens or their atoms, had a stage for which no path to a stable product was found, and the other five were off by 0.8 eV on average (about 80%). RPBE has no dispersion term, so can put a state that dispersion binds, as it does a large adsorbed molecule, far too high. The methods' agreement is therefore also counted without it. A value “on a cluster” is a hybrid's on the slab, corrected to the named method on a cluster that is cut from it, and so isn't independent of that hybrid's."], "members": [{"member": "amorphous SiO₂ with 4.1 OH per nm²; site 1; (*O)₃Si(OH); bond to *O (a back bond)", "note": "Its own record lists a doubt.", "r²SCAN+rVV10": 0.98, "CCSD(T) on a cluster": 1.12, "HSE06-D3(BJ)": 1.16, "rev-vdW-DF2": 1.02, "RPBE": 1.22, "ωB97M-V": 1.02}, {"member": "amorphous SiO₂ with 4.1 OH per nm²; site 3; (*O)₃Si(OH); bond to *O (a back bond)", "note": "Only a later part of the step has a saddle."}, {"member": "α-cristobalite SiO₂(101) with 4.9 single silanols per nm²; site 1; (*O)₃Si(OH); bond to *O (a back bond)", "note": "Its own record lists a doubt.", "r²SCAN+rVV10": 2.06, "CCSD(T) on a cluster": 2.26, "HSE06-D3(BJ)": 2.2, "rev-vdW-DF2": 2.08, "RPBE": 2.45, "ωB97M-V": 2.17}], "agreement": {"margin": 0.03, "all methods but CCSD(T) on a cluster and RPBE": {"on_each_member's_sign": {"agree": 2, "disagree": 0}, "on_each_pair's_order": {"agree": 1, "disagree": 0}}, "all methods": {"on_each_member's_sign": {"agree": 2, "disagree": 0}, "on_each_pair's_order": {"agree": 1, "disagree": 0}}, "HSE06-D3(BJ) against r²SCAN+rVV10": {"on_each_member's_sign": {"agree": 2, "disagree": 0}, "on_each_pair's_order": {"agree": 1, "disagree": 0}, "mean_difference": 0.16, "mean_absolute_difference_as_percent_of_the_mean_size": 10.5, "mean_absolute_difference_in_changes_between_members_as_percent_of_their_mean_size": 3.7}, "rev-vdW-DF2 against r²SCAN+rVV10": {"on_each_member's_sign": {"agree": 2, "disagree": 0}, "on_each_pair's_order": {"agree": 1, "disagree": 0}, "mean_difference": 0.03, "mean_absolute_difference_as_percent_of_the_mean_size": 2.0, "mean_absolute_difference_in_changes_between_members_as_percent_of_their_mean_size": 1.9}, "ωB97M-V against r²SCAN+rVV10": {"on_each_member's_sign": {"agree": 2, "disagree": 0}, "on_each_pair's_order": {"agree": 1, "disagree": 0}, "mean_difference": 0.075, "mean_absolute_difference_as_percent_of_the_mean_size": 4.9, "mean_absolute_difference_in_changes_between_members_as_percent_of_their_mean_size": 6.5}, "CCSD(T) on a cluster against r²SCAN+rVV10": {"on_each_member's_sign": {"agree": 2, "disagree": 0}, "on_each_pair's_order": {"agree": 1, "disagree": 0}, "mean_difference": 0.17, "mean_absolute_difference_as_percent_of_the_mean_size": 11.2, "mean_absolute_difference_in_changes_between_members_as_percent_of_their_mean_size": 5.6}, "RPBE against r²SCAN+rVV10": {"on_each_member's_sign": {"agree": 2, "disagree": 0}, "on_each_pair's_order": {"agree": 1, "disagree": 0}, "mean_difference": 0.315, "mean_absolute_difference_as_percent_of_the_mean_size": 20.7, "mean_absolute_difference_in_changes_between_members_as_percent_of_their_mean_size": 13.9}}}, {"quantity": "the saddle's energy from the gas, in eV", "methods_and_checks": ["Plane-wave PAW DFT on slabs in the DFT code, with no zero-point terms. A learned potential proposed the structures, r²SCAN+rVV10 converged them, and any other method is a single point on those. Where 17 saddles from the same search were set against experiments, mostly for small molecules on silicon and metals, r²SCAN+rVV10's energy from the gas was off by 0.38 eV on average (70% of their mean size), and too low in 16. Against seven measured activation energies of eliminations from silanes, halodisilanes and germanes in the gas, r²SCAN+rVV10 with zero-point terms was off by 0.18 eV on average (8%), and missed our mark on the changes between like reactions (0.28 eV off, or about 100% of their mean size). On those molecules ωB97M-V (7%) and CCSD(T) (5%) met our marks. The highest step of one atom's removal didn't predict the measured activation energies of eight whole etches of Si and SiO₂, and missed our mark. Three of those, all by halogens or their atoms, had a stage for which no path to a stable product was found, and the other five were off by 0.8 eV on average (about 80%). RPBE has no dispersion term, so can put a state that dispersion binds, as it does a large adsorbed molecule, far too high. The methods' agreement is therefore also counted without it. A value “on a cluster” is a hybrid's on the slab, corrected to the named method on a cluster that is cut from it, and so isn't independent of that hybrid's."], "members": [{"member": "amorphous SiO₂ with 4.1 OH per nm²; site 1; (*O)₃Si(OH); bond to *O (a back bond)", "note": "Its own record lists a doubt.", "r²SCAN+rVV10": 0.2, "CCSD(T) on a cluster": 0.44, "HSE06-D3(BJ)": 0.42, "rev-vdW-DF2": 0.29, "RPBE": 0.76, "ωB97M-V": 0.32}, {"member": "amorphous SiO₂ with 4.1 OH per nm²; site 3; (*O)₃Si(OH); bond to *O (a back bond)", "note": "Only a later part of the step has a saddle."}, {"member": "α-cristobalite SiO₂(101) with 4.9 single silanols per nm²; site 1; (*O)₃Si(OH); bond to *O (a back bond)", "note": "Its own record lists a doubt.", "r²SCAN+rVV10": 1.34, "CCSD(T) on a cluster": 1.64, "HSE06-D3(BJ)": 1.53, "rev-vdW-DF2": 1.43, "RPBE": 2.04, "ωB97M-V": 1.54}], "agreement": {"margin": 0.03, "all methods but CCSD(T) on a cluster and RPBE": {"on_each_member's_sign": {"agree": 2, "disagree": 0}, "on_each_pair's_order": {"agree": 1, "disagree": 0}}, "all methods": {"on_each_member's_sign": {"agree": 2, "disagree": 0}, "on_each_pair's_order": {"agree": 1, "disagree": 0}}, "HSE06-D3(BJ) against r²SCAN+rVV10": {"on_each_member's_sign": {"agree": 2, "disagree": 0}, "on_each_pair's_order": {"agree": 1, "disagree": 0}, "mean_difference": 0.205, "mean_absolute_difference_as_percent_of_the_mean_size": 26.6, "mean_absolute_difference_in_changes_between_members_as_percent_of_their_mean_size": 2.6}, "rev-vdW-DF2 against r²SCAN+rVV10": {"on_each_member's_sign": {"agree": 2, "disagree": 0}, "on_each_pair's_order": {"agree": 1, "disagree": 0}, "mean_difference": 0.09, "mean_absolute_difference_as_percent_of_the_mean_size": 11.7, "mean_absolute_difference_in_changes_between_members_as_percent_of_their_mean_size": 0.0}, "ωB97M-V against r²SCAN+rVV10": {"on_each_member's_sign": {"agree": 2, "disagree": 0}, "on_each_pair's_order": {"agree": 1, "disagree": 0}, "mean_difference": 0.16, "mean_absolute_difference_as_percent_of_the_mean_size": 20.8, "mean_absolute_difference_in_changes_between_members_as_percent_of_their_mean_size": 7.0}, "CCSD(T) on a cluster against r²SCAN+rVV10": {"on_each_member's_sign": {"agree": 2, "disagree": 0}, "on_each_pair's_order": {"agree": 1, "disagree": 0}, "mean_difference": 0.27, "mean_absolute_difference_as_percent_of_the_mean_size": 35.1, "mean_absolute_difference_in_changes_between_members_as_percent_of_their_mean_size": 5.3}, "RPBE against r²SCAN+rVV10": {"on_each_member's_sign": {"agree": 2, "disagree": 0}, "on_each_pair's_order": {"agree": 1, "disagree": 0}, "mean_difference": 0.63, "mean_absolute_difference_as_percent_of_the_mean_size": 81.8, "mean_absolute_difference_in_changes_between_members_as_percent_of_their_mean_size": 12.3}}}, {"quantity": "the adsorption energy, in eV", "methods_and_checks": ["Plane-wave PAW DFT on slabs in the DFT code, with no zero-point terms. A learned potential proposed the structures, r²SCAN+rVV10 converged them, and any other method is a single point on those. Where 17 saddles from the same search were set against experiments, mostly for small molecules on silicon and metals, r²SCAN+rVV10's energy from the gas was off by 0.38 eV on average (70% of their mean size), and too low in 16. Against seven measured activation energies of eliminations from silanes, halodisilanes and germanes in the gas, r²SCAN+rVV10 with zero-point terms was off by 0.18 eV on average (8%), and missed our mark on the changes between like reactions (0.28 eV off, or about 100% of their mean size). On those molecules ωB97M-V (7%) and CCSD(T) (5%) met our marks. The highest step of one atom's removal didn't predict the measured activation energies of eight whole etches of Si and SiO₂, and missed our mark. Three of those, all by halogens or their atoms, had a stage for which no path to a stable product was found, and the other five were off by 0.8 eV on average (about 80%). RPBE has no dispersion term, so can put a state that dispersion binds, as it does a large adsorbed molecule, far too high. The methods' agreement is therefore also counted without it. A value “on a cluster” is a hybrid's on the slab, corrected to the named method on a cluster that is cut from it, and so isn't independent of that hybrid's."], "members": [{"member": "amorphous SiO₂ with 4.1 OH per nm²; site 1; (*O)₃Si(OH); bond to *O (a back bond)", "note": "Its own record lists a doubt.", "r²SCAN+rVV10": -0.78, "CCSD(T) on a cluster": -0.68, "HSE06-D3(BJ)": -0.74, "rev-vdW-DF2": -0.73, "RPBE": -0.46, "ωB97M-V": -0.7}, {"member": "amorphous SiO₂ with 4.1 OH per nm²; site 3; (*O)₃Si(OH); bond to *O (a back bond)", "note": "Its own record lists a doubt. Its path starts with one bond already parted, for which no saddle was located.", "r²SCAN+rVV10": -0.76, "CCSD(T) on a cluster": -0.65, "HSE06-D3(BJ)": -0.72, "rev-vdW-DF2": -0.72, "RPBE": -0.44, "ωB97M-V": -0.66}, {"member": "α-cristobalite SiO₂(101) with 4.9 single silanols per nm²; site 1; (*O)₃Si(OH); bond to *O (a back bond)", "note": "Its own record lists a doubt.", "r²SCAN+rVV10": -0.72, "CCSD(T) on a cluster": -0.62, "HSE06-D3(BJ)": -0.67, "rev-vdW-DF2": -0.65, "RPBE": -0.4, "ωB97M-V": -0.63}], "agreement": {"margin": 0.03, "all methods but CCSD(T) on a cluster and RPBE": {"on_each_member's_sign": {"agree": 3, "disagree": 0}, "on_each_pair's_order": {"agree": 1, "disagree": 0, "too_close_to_tell": 2}}, "all methods": {"on_each_member's_sign": {"agree": 3, "disagree": 0}, "on_each_pair's_order": {"agree": 1, "disagree": 0, "too_close_to_tell": 2}}, "HSE06-D3(BJ) against r²SCAN+rVV10": {"on_each_member's_sign": {"agree": 3, "disagree": 0}, "on_each_pair's_order": {"agree": 2, "disagree": 0, "too_close_to_tell": 1}, "mean_difference": 0.0433, "mean_absolute_difference_as_percent_of_the_mean_size": 5.8, "mean_absolute_difference_in_changes_between_members_as_percent_of_their_mean_size": 16.7}, "rev-vdW-DF2 against r²SCAN+rVV10": {"on_each_member's_sign": {"agree": 3, "disagree": 0}, "on_each_pair's_order": {"agree": 2, "disagree": 0, "too_close_to_tell": 1}, "mean_difference": 0.0533, "mean_absolute_difference_as_percent_of_the_mean_size": 7.1, "mean_absolute_difference_in_changes_between_members_as_percent_of_their_mean_size": 50.0}, "ωB97M-V against r²SCAN+rVV10": {"on_each_member's_sign": {"agree": 3, "disagree": 0}, "on_each_pair's_order": {"agree": 1, "disagree": 0, "too_close_to_tell": 2}, "mean_difference": 0.09, "mean_absolute_difference_as_percent_of_the_mean_size": 11.9, "mean_absolute_difference_in_changes_between_members_as_percent_of_their_mean_size": 33.3}, "CCSD(T) on a cluster against r²SCAN+rVV10": {"on_each_member's_sign": {"agree": 3, "disagree": 0}, "on_each_pair's_order": {"agree": 1, "disagree": 0, "too_close_to_tell": 2}, "mean_difference": 0.103, "mean_absolute_difference_as_percent_of_the_mean_size": 13.7, "mean_absolute_difference_in_changes_between_members_as_percent_of_their_mean_size": 16.7}, "RPBE against r²SCAN+rVV10": {"on_each_member's_sign": {"agree": 3, "disagree": 0}, "on_each_pair's_order": {"agree": 2, "disagree": 0, "too_close_to_tell": 1}, "mean_difference": 0.32, "mean_absolute_difference_as_percent_of_the_mean_size": 42.5, "mean_absolute_difference_in_changes_between_members_as_percent_of_their_mean_size": 0.0}}}, {"quantity": "the reaction energy, in eV", "methods_and_checks": ["Plane-wave PAW DFT on slabs in the DFT code, with no zero-point terms. A learned potential proposed the structures, r²SCAN+rVV10 converged them, and any other method is a single point on those. Where 17 saddles from the same search were set against experiments, mostly for small molecules on silicon and metals, r²SCAN+rVV10's energy from the gas was off by 0.38 eV on average (70% of their mean size), and too low in 16. Against seven measured activation energies of eliminations from silanes, halodisilanes and germanes in the gas, r²SCAN+rVV10 with zero-point terms was off by 0.18 eV on average (8%), and missed our mark on the changes between like reactions (0.28 eV off, or about 100% of their mean size). On those molecules ωB97M-V (7%) and CCSD(T) (5%) met our marks. The highest step of one atom's removal didn't predict the measured activation energies of eight whole etches of Si and SiO₂, and missed our mark. Three of those, all by halogens or their atoms, had a stage for which no path to a stable product was found, and the other five were off by 0.8 eV on average (about 80%). RPBE has no dispersion term, so can put a state that dispersion binds, as it does a large adsorbed molecule, far too high. The methods' agreement is therefore also counted without it. A value “on a cluster” is a hybrid's on the slab, corrected to the named method on a cluster that is cut from it, and so isn't independent of that hybrid's."], "members": [{"member": "amorphous SiO₂ with 4.1 OH per nm²; site 1; (*O)₃Si(OH); bond to *O (a back bond)", "note": "Its own record lists a doubt. It's to the lowest product found, which is at another bond or site than the path. The path's own is -1.31 eV in r²SCAN+rVV10. ", "r²SCAN+rVV10": -1.66, "CCSD(T) on a cluster": -1.59, "HSE06-D3(BJ)": -1.61, "rev-vdW-DF2": -1.58, "RPBE": -1.48, "ωB97M-V": -1.59}, {"member": "amorphous SiO₂ with 4.1 OH per nm²; site 3; (*O)₃Si(OH); bond to *O (a back bond)", "note": "Its own record lists a doubt. It's to the lowest product found, which is at another bond or site than the path. The path's own is +0.10 eV in r²SCAN+rVV10.", "r²SCAN+rVV10": -1.66, "CCSD(T) on a cluster": -1.58, "HSE06-D3(BJ)": -1.54, "rev-vdW-DF2": -1.53, "RPBE": -1.25, "ωB97M-V": -1.61}, {"member": "α-cristobalite SiO₂(101) with 4.9 single silanols per nm²; site 1; (*O)₃Si(OH); bond to *O (a back bond)", "note": "Its own record lists a doubt. It's to the lowest product found, which is at another bond or site than the path. The path's own is +0.16 eV in r²SCAN+rVV10. ", "r²SCAN+rVV10": -0.53, "CCSD(T) on a cluster": -0.42, "HSE06-D3(BJ)": -0.38, "rev-vdW-DF2": -0.42, "RPBE": -0.14, "ωB97M-V": -0.46}], "agreement": {"margin": 0.03, "all methods but CCSD(T) on a cluster and RPBE": {"on_each_member's_sign": {"agree": 3, "disagree": 0}, "on_each_pair's_order": {"agree": 2, "disagree": 0, "too_close_to_tell": 1}}, "all methods": {"on_each_member's_sign": {"agree": 3, "disagree": 0}, "on_each_pair's_order": {"agree": 2, "disagree": 0, "too_close_to_tell": 1}}, "HSE06-D3(BJ) against r²SCAN+rVV10": {"on_each_member's_sign": {"agree": 3, "disagree": 0}, "on_each_pair's_order": {"agree": 2, "disagree": 0, "too_close_to_tell": 1}, "mean_difference": 0.107, "mean_absolute_difference_as_percent_of_the_mean_size": 8.3, "mean_absolute_difference_in_changes_between_members_as_percent_of_their_mean_size": 8.8}, "rev-vdW-DF2 against r²SCAN+rVV10": {"on_each_member's_sign": {"agree": 3, "disagree": 0}, "on_each_pair's_order": {"agree": 2, "disagree": 0, "too_close_to_tell": 1}, "mean_difference": 0.107, "mean_absolute_difference_as_percent_of_the_mean_size": 8.3, "mean_absolute_difference_in_changes_between_members_as_percent_of_their_mean_size": 4.4}, "ωB97M-V against r²SCAN+rVV10": {"on_each_member's_sign": {"agree": 3, "disagree": 0}, "on_each_pair's_order": {"agree": 2, "disagree": 0, "too_close_to_tell": 1}, "mean_difference": 0.0633, "mean_absolute_difference_as_percent_of_the_mean_size": 4.9, "mean_absolute_difference_in_changes_between_members_as_percent_of_their_mean_size": 1.8}, "CCSD(T) on a cluster against r²SCAN+rVV10": {"on_each_member's_sign": {"agree": 3, "disagree": 0}, "on_each_pair's_order": {"agree": 2, "disagree": 0, "too_close_to_tell": 1}, "mean_difference": 0.0867, "mean_absolute_difference_as_percent_of_the_mean_size": 6.8, "mean_absolute_difference_in_changes_between_members_as_percent_of_their_mean_size": 3.5}, "RPBE against r²SCAN+rVV10": {"on_each_member's_sign": {"agree": 3, "disagree": 0}, "on_each_pair's_order": {"agree": 2, "disagree": 0, "too_close_to_tell": 1}, "mean_difference": 0.327, "mean_absolute_difference_as_percent_of_the_mean_size": 25.5, "mean_absolute_difference_in_changes_between_members_as_percent_of_their_mean_size": 20.4}}}]}